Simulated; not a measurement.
{"formula": "Y5HfP6", "space_group": "C2/m", "property": "relaxed structure and formation energy", "method": {"name": "r²SCAN", "program": "dft", "known_error": "On compounds other than oxides and halides in our tests, it missed measured formation enthalpies by 0.06 eV per atom and volumes by 1.6% on average. Its competing phases and elements may have used any of our builds. Put on one zero, their energies agreed within 0.13 meV per atom in nine of ten, but about one magnetic run in fifty ended in another state."}, "notes": ["A learned potential took the relaxation's first steps, and DFT finished it. No distortion of lower symmetry was looked for, except any that an order of spins or orbitals brings, so the crystal may be unstable against one.", "The values with spin–orbit coupling rest on a further run, with no atom moved. All the others leave it out.", "The hull is built from a list of measured and predicted phases of these elements, in the same method. Most of those were relaxed by a learned potential and then loosely by DFT, which in a few left the potential's cell as it was.", "In our tests the cohesive energies of 22 transition metals missed by 0.4 eV per atom on average, and a compound carries its elements' errors in proportion.", "The states at the Fermi level are averaged over about 0.1 eV.", "A label such as Y1 counts that element's sites, in the structure's order.", "The formation energy is relative to hcp Y (ferromagnetic in r²SCAN, unlike the real metal; the moments lower that metal by about 40 meV per Y atom), hcp Hf and black P (measured enthalpies usually start from red P or else from white P, which lies higher).", "Our list of phases has no other structure of this formula, so none was compared."], "structure": {"cell": {"a": 6.852, "b": 11.86, "c": 6.852, "beta": 109.52}, "sites": [["Y", "2a", 0, 0, 0], ["Y", "4g", 0, 0.3309, 0], ["Y", "4h", 0, 0.166, 0.5], ["Hf", "2d", 0, 0.5, 0.5], ["P", "4i", 0.2604, 0, 0.7433], ["P", "8j", 0.2412, 0.3393, 0.742]], "relaxed_in": "r²SCAN", "before_relaxation": {"source": "a calculated one from the Alexandria database", "space_group": "C2/m", "cell": {"a": 6.848, "b": 11.85, "c": 6.848, "beta": 109.49}, "sites": [["Y", "2a", 0, 0, 0], ["Y", "4g", 0, 0.3306, 0], ["Y", "4h", 0, 0.1658, 0.5], ["Hf", "2d", 0, 0.5, 0.5], ["P", "4i", 0.2605, 0, 0.7436], ["P", "8j", 0.2412, 0.3392, 0.7419]]}}, "values": {"formation_energy_eV_per_atom": -1.797, "energy_above_hull_meV_per_atom": 2, "cohesive_energy_eV_per_atom": 5.74, "band_gap_eV": 0.0, "states_at_fermi_level_per_eV_per_atom": 0.16, "unenhanced_sommerfeld_coefficient_mJ_per_K2_per_mol_of_atoms": 0.38, "density_g_per_cm3": 5.12, "volume_Å3_per_atom": 21.87, "magnetic_order": "none", "formation_energy_with_spin_orbit_eV_per_atom": -1.797, "band_gap_with_spin_orbit_eV": 0.0, "states_at_fermi_level_with_spin_orbit_per_eV_per_atom": 0.16, "dimensions_of_bonding": 3, "is_polar": false, "nearest_neighbours_Å": {"Hf–P": 2.7, "Y–P": 2.79}, "neighbours": {"Y1": "6 P (4 at 2.79 and 2 at 2.89 Å) [YP₆ octahedron, angles 86 to 94°]", "Y2": "6 P (2 at 2.80, 2 at 2.81 and 2 at 2.87 Å) [YP₆ octahedron, angles 86 to 92°]", "Y3": "6 P (4 at 2.80 and 2 at 2.81 Å) [YP₆ octahedron, angles 86 to 92°]", "Hf": "6 P at 2.70 Å [HfP₆ octahedron]", "P1": "1 Hf at 2.70 Å and 5 Y (2 at 2.80, 2 at 2.81 and 1 at 2.89 Å)", "P2": "1 Hf at 2.70 Å and 5 Y at 2.79 to 2.87 Å"}, "shortest_distances_of_other_pairs_Å": {"Y–Y": 3.92, "Y–Hf": 3.95}, "lowest_mixture_of_other_formulas": [{"formula": "YP", "space_group": "Fm-3m", "share_of_atoms": 0.833, "formation_energy_eV_per_atom": -1.872, "structure_is_from": "the Materials Project"}, {"formula": "HfP", "space_group": "P6_3/mmc", "share_of_atoms": 0.167, "formation_energy_eV_per_atom": -1.437, "structure_is_from": "the Materials Project"}], "energy_above_that_mixture_meV_per_atom": 2}, "notes_on_the_results": {"notes": ["Through their 6 P, Y1 and Y2 each share edges with 10 Y and 2 Hf, and corners with 4 Y (Y–P–Y 176°) and 2 Hf. Through its 6 P, Y3 shares edges with 9 Y and 3 Hf, and corners with 6 Y (Y–P–Y 176°). Through its 6 P, Hf shares edges with 12 Y, and corners with 6 Y.", "No lower state came from starting with parallel spins."]}, "run_times": {"relaxation_and_ground_state": ["The learned potential PET-MAD, first guess at the structure, which DFT may not use (12 atoms): 14 s on 4 vCPUs (AMD EPYC).", "r²SCAN single point, 2 runs (12 atoms): 14 s (5×5×5 k-mesh, light settings) and 15 s (36 k-points, spin-polarised) on 4 vCPUs (AMD EPYC).", "r²SCAN single point, 3 runs (12 atoms): from 9 s (5×5×5 k-mesh, spin-polarised, light settings) to 12 s (360 k-points) on 16 vCPUs (AMD EPYC), summing to 30 s.", "r²SCAN relaxation (12 atoms, 160 k-points, 4 steps): 11 s on 16 vCPUs (AMD EPYC).", "r²SCAN single point with band energies (12 atoms, 192 k-points, bands at 222 k-points): 20 s on 16 vCPUs (AMD EPYC).", "r²SCAN single point with density of states (12 atoms, 84 k-points, 672-point k-mesh for the density of states): 10 s on 16 vCPUs (AMD EPYC).", "r²SCAN+SOC single point with density of states (12 atoms, 84 k-points, 672-point k-mesh for the density of states): 62 s on 16 vCPUs (AMD EPYC).", "Together these used 38 vCPU-minutes."]}}